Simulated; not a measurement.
{"material": "amorphous B₄₂Si₄₀Al₁₈ oxynitride with 48% N", "family": "silicate glasses and oxynitrides", "design": {"base": "B", "second": "Si", "second_percent": 40, "third": "Al", "third_percent": 18, "fourth": null, "fourth_percent": 0, "nitrogen": 48}, "nominal_atomic_percent": {"Al": 7.59, "B": 17.71, "N": 27.76, "O": 30.07, "Si": 16.87}, "method": "One cell of this glass, which learned potentials quenched from the melt and DFT then relaxed. One cell's values scatter about the glass's. Springs kept the hot anions from pairing. So fast a quench leaves more disorder than a real glass has, and the composition may really crystallise or unmix. VASP then calculated the cells in r²SCAN+rVV10 at one k-point, without spin. A cell counts as relaxed if no force is over 0.15 eV/Å. A learned potential proposes how the ions follow a strain or a field, and directions in which it slides are pinned. That can leave one cell's modulus a fifth too high. The moduli are Voigt's averages, an upper bound. Neighbours are counted within 1.32 times the cation's usual distance to its three nearest anions, and their means are over the cations. The mean bond length averages each kind of bond's median. The formation energy is from the elements' crystals and molecules, whose runs had their own cutoff and k-meshes, with no correction. The electrons' responses are plain r²SCAN's. The spectrum is of independent electrons on a finer mesh, with the empty bands raised by HSE06's shift. Tauc's line is fitted where α is 30,000 to 200,000 per cm, and no gap is given where it ends well below the cells' lowest transitions. The index is at 633 nm, from ε∞ in a finite field, with that spectrum's dispersion.", "check_against_measurements": {"summary": "Against measurements on dense films and bulk glasses of oxides and oxynitrides, this method's mean error, and its root-mean-square error in a change, were: density 1% low and 5% (45 cases); Young's modulus 18% low and 21% (29 cases); index 1% high and 3% (34 cases); dielectric constant κ 3% low and 37% (76 cases); Tauc gap 13% low and 23% (31 cases, and 1 with no value). Over amorphous materials of all sorts, they were 1% high and 2% for 50 bond lengths, and 1% high and 13% for 53 coordination numbers. No formation energy or thermal conductivity was compared.", "properties": {"density": {"bar": "met", "least_change_taken_as_resolved": "12%"}, "Young's modulus": {"bar": "missed, with an error in a change of 21% (23% among films), against a bar of 11% and 64% for predicting no change", "least_change_taken_as_resolved": "26%"}, "refractive index": {"bar": "missed, with an error in a change of 4.1% among films, against a bar of 3.5% and 19% for predicting no change", "least_change_taken_as_resolved": "7%"}, "dielectric constant κ": {"bar": "missed, with an error in a change of 37% (45% among films), against a bar of 15% and 90% for predicting no change", "least_change_taken_as_resolved": "57%"}, "Tauc gap": {"bar": "missed, with an error in a change of 23%, against a bar of 9% and 39% for predicting no change", "least_change_taken_as_resolved": "26%"}, "mean bond length": {"bar": "missed, with an error in a change of 2.7% among films, against a bar of 2% and 22% for predicting no change", "least_change_taken_as_resolved": "4%"}, "mean coordination number": {"bar": "missed, with an error in a change of 13% (15% among films), against a bar of 10% and 69% for predicting no change", "least_change_taken_as_resolved": "17%"}}}, "caution": "Some of these results are doubtful; see the notes after them.", "atoms_in_the_cell": {"Al": 8, "B": 18, "N": 28, "O": 31, "Si": 17}, "density_g_per_cm3": 2.44, "youngs_modulus_gpa": 111.387, "mean_coordination": 3.605, "mean_bond_length_angstrom": 1.621, "formation_energy_ev_per_atom": -1.876, "static_dielectric_constant": 5.547, "refractive_index": 1.72, "tauc_gap_ev": 4.96, "bulk_modulus_gpa": 90.114, "shear_modulus_gpa": 43.04, "electronic_dielectric_constant": 2.897, "hse06_gap_between_levels_at_gamma_ev": 4.822, "failures": [], "structure_from_the_learned_potential": {"cubic_cell_side_angstrom": 10.624, "positions_angstrom": {"Al": [[1.721, 8.854, 1.479], [5.737, 6.331, 2.198], [4.92, 2.942, 8.165], [4.955, 8.902, 0.773], [10.236, 2.315, 3.714], [10.32, 0.075, 5.989], [9.728, 8.521, 1.445], [7.384, 8.816, 2.901]], "B": [[6.706, 9.314, 7.575], [9.354, 2.427, 6.322], [3.169, 5.064, 2.728], [7.691, 8.838, 9.803], [9.73, 5.035, 3.76], [7.451, 5.109, 0.53], [8.259, 10.472, 0.775], [0.868, 5.759, 6.518], [5.346, 8.867, 3.963], [10.386, 9.73, 10.185], [6.215, 6.998, 10.443], [5.083, 4.358, 4.049], [1.298, 1.837, 1.383], [0.467, 9.973, 8.414], [2.803, 8.874, 4.309], [8.64, 6.377, 2.33], [2.042, 9.002, 6.785], [1.461, 4.424, 4.368]], "N": [[6.486, 8.394, 10.475], [9.939, 5.57, 2.49], [5.004, 6.647, 0.593], [1.043, 1.692, 2.813], [8.743, 7.74, 2.672], [0.953, 9.933, 7.072], [7.424, 5.777, 1.85], [6.644, 3.773, 8.224], [10.217, 1.768, 5.433], [0.319, 2.247, 0.408], [4.587, 5.242, 3.068], [2.456, 5.879, 1.755], [6.602, 9.147, 4.469], [9.052, 3.816, 6.642], [10.282, 0.235, 9.188], [0.752, 8.904, 9.384], [2.38, 3.983, 3.346], [3.086, 8.361, 0.273], [8.633, 2.599, 2.879], [8.873, 9.273, 10.606], [9.458, 3.106, 9.248], [7.125, 5.918, 9.989], [3.632, 4.3, 7.651], [2.982, 8.475, 7.846], [6.012, 3.32, 4.303], [8.358, 1.168, 0.285], [1.793, 5.18, 5.53], [2.796, 1.864, 1.259]], "O": [[2.854, 5.854, 9.762], [4.191, 4.132, 5.171], [0.28, 5.097, 0.126], [5.285, 6.408, 8.311], [7.079, 1.096, 4.641], [10.249, 6.241, 6.289], [1.552, 3.597, 9.106], [6.908, 10.442, 6.874], [5.535, 8.229, 2.597], [8.584, 1.691, 7.27], [8.646, 5.377, 4.531], [7.671, 6.039, 7.116], [0.545, 7.477, 1.235], [2.083, 8.654, 5.444], [7.694, 3.779, 0.439], [0.078, 4.106, 4.232], [6.401, 2.056, 2.046], [7.724, 10.218, 1.974], [7.709, 8.947, 8.455], [2.825, 0.058, 9.696], [2.24, 8.921, 3.093], [4.742, 10.615, 0.793], [1.388, 5.857, 7.768], [4.024, 6.629, 6.132], [0.289, 9.877, 1.063], [3.724, 1.758, 4.132], [5.569, 8.651, 7.279], [4.49, 2.095, 9.626], [8.975, 9.867, 5.339], [4.852, 1.963, 6.665], [4.151, 9.079, 4.497]], "Si": [[7.426, 10.31, 5.363], [2.386, 4.857, 8.609], [2.454, 9.108, 9.41], [8.245, 3.153, 8.024], [8.851, 5.393, 6.175], [9.732, 1.578, 9.986], [2.65, 2.264, 2.966], [3.396, 5.125, 6.212], [3.778, 1.062, 0.021], [4.442, 7.537, 7.433], [6.682, 5.494, 8.366], [0.684, 5.863, 1.486], [7.83, 2.439, 1.33], [7.094, 2.257, 3.529], [4.756, 2.474, 5.193], [3.35, 6.619, 0.429], [0.246, 3.642, 10.049]]}}, "structure_relaxed_by_dft": {"cubic_cell_side_angstrom": 10.652, "positions_angstrom": {"Al": [[1.726, 8.869, 1.487], [5.76, 6.357, 2.198], [4.923, 2.958, 8.177], [4.975, 8.936, 0.774], [10.26, 2.315, 3.75], [10.339, 0.059, 6.013], [9.765, 8.549, 1.457], [7.395, 8.85, 2.903]], "B": [[6.724, 9.337, 7.596], [9.386, 2.43, 6.352], [3.197, 5.09, 2.739], [7.71, 8.865, 9.832], [9.754, 5.023, 3.771], [7.491, 5.132, 0.533], [8.281, 10.501, 0.78], [0.865, 5.763, 6.514], [5.352, 8.898, 3.974], [10.421, 9.752, 10.216], [6.23, 7.02, 10.459], [5.101, 4.377, 4.057], [1.291, 1.832, 1.394], [0.469, 9.999, 8.436], [2.798, 8.885, 4.324], [8.675, 6.408, 2.351], [2.041, 9.015, 6.807], [1.468, 4.439, 4.366]], "N": [[6.497, 8.418, 10.49], [9.979, 5.599, 2.522], [5.02, 6.647, 0.586], [1.043, 1.702, 2.83], [8.768, 7.774, 2.683], [0.948, 9.943, 7.093], [7.459, 5.813, 1.85], [6.66, 3.782, 8.246], [10.256, 1.764, 5.473], [0.309, 2.251, 0.423], [4.61, 5.276, 3.088], [2.475, 5.898, 1.762], [6.61, 9.159, 4.485], [9.076, 3.823, 6.667], [10.309, 0.233, 9.21], [0.77, 8.938, 9.42], [2.389, 4.006, 3.338], [3.101, 8.386, 0.281], [8.66, 2.59, 2.897], [8.901, 9.296, 10.64], [9.503, 3.116, 9.27], [7.147, 5.935, 10.015], [3.631, 4.316, 7.67], [2.994, 8.495, 7.873], [6.032, 3.34, 4.315], [8.387, 1.172, 0.286], [1.803, 5.208, 5.523], [2.798, 1.846, 1.264]], "O": [[2.842, 5.909, 9.77], [4.206, 4.152, 5.193], [0.269, 5.106, 0.148], [5.305, 6.419, 8.336], [7.048, 1.095, 4.634], [10.272, 6.249, 6.271], [1.586, 3.609, 9.189], [6.902, 10.467, 6.88], [5.548, 8.264, 2.593], [8.592, 1.697, 7.304], [8.657, 5.356, 4.542], [7.699, 6.04, 7.137], [0.546, 7.493, 1.234], [2.093, 8.654, 5.467], [7.761, 3.801, 0.451], [0.08, 4.096, 4.246], [6.424, 2.092, 2.03], [7.733, 10.253, 1.978], [7.732, 8.997, 8.483], [2.834, 0.059, 9.726], [2.223, 8.926, 3.109], [4.766, 10.65, 0.775], [1.357, 5.823, 7.781], [4.046, 6.646, 6.149], [0.299, 9.902, 1.07], [3.743, 1.78, 4.131], [5.595, 8.655, 7.307], [4.495, 2.107, 9.643], [8.979, 9.91, 5.34], [4.857, 1.978, 6.677], [4.15, 9.111, 4.492]], "Si": [[7.423, 10.344, 5.368], [2.388, 4.872, 8.64], [2.47, 9.131, 9.441], [8.27, 3.166, 8.05], [8.876, 5.398, 6.183], [9.767, 1.578, 10.007], [2.654, 2.276, 2.965], [3.398, 5.145, 6.227], [3.79, 1.07, 0.016], [4.455, 7.553, 7.459], [6.703, 5.505, 8.39], [0.694, 5.876, 1.506], [7.878, 2.452, 1.335], [7.104, 2.272, 3.53], [4.774, 2.491, 5.203], [3.365, 6.636, 0.424], [0.252, 3.647, 10.094]]}}, "notes_on_the_results": {"known_limit": "Over the 6 cells of amorphous B₄₂Si₄₀Al₁₈ oxynitride with 48% N, 8 of the 108 B atoms have only two neighbours. The learned potential's fast quench often leaves such atoms, so boron's coordination here, and the properties that depend on it, needn't be a real glass's."}, "run_times": ["melt and quench on the learned potential PET-MAD-S 1.6 (with VASP's single points, to correct its pressure), 6 runs (97 to 102 atoms): 2,854 to 6,945 s each on 4 vCPUs (AMD EPYC, Intel Xeon).", "r²SCAN+rVV10 relaxation in VASP, 6 runs (97 to 102 atoms): 249 to 606 s each on 16 vCPUs (AMD EPYC, Intel Xeon).", "r²SCAN response to a field in VASP, 4 runs (102 atoms): 947 to 1,938 s each on 16 vCPUs (AMD EPYC).", "r²SCAN+rVV10 force constants in VASP, 4 runs (102 atoms): 451 to 814 s each on 16 vCPUs (AMD EPYC, Intel Xeon).", "r²SCAN+rVV10 elastic constants in VASP, 6 runs (97 to 102 atoms): 557 to 904 s each on 16 vCPUs (AMD EPYC, Intel Xeon).", "HSE06 levels in VASP, 4 runs (102 atoms): 117 to 163 s each on 16 vCPUs (AMD EPYC).", "r²SCAN optical spectrum in VASP, 4 runs (102 atoms): 328 to 720 s each on 16 vCPUs (AMD EPYC, Intel Xeon)."]}